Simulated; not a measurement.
{"material": "amorphous La₅₅Si₂₃Al₂₂ oxynitride with 39% N", "family": "amorphous high-κ oxides", "design": {"base": "La", "second": "Al", "second_percent": 22, "third": "Si", "third_percent": 23, "fourth": null, "fourth_percent": 0, "nitrogen": 39}, "nominal_atomic_percent": {"Al": 9.36, "La": 23.39, "N": 22.41, "O": 35.06, "Si": 9.78}, "method": "One cell of this glass, which learned potentials quenched from the melt and DFT then relaxed. One cell's values scatter about the glass's. Springs kept the hot anions from pairing. So fast a quench leaves more disorder than a real glass has, and the composition may really crystallise or unmix. VASP then calculated the cells in r²SCAN+rVV10 at one k-point, without spin. A cell counts as relaxed if no force is over 0.15 eV/Å. A learned potential proposes how the ions follow a strain or a field, and directions in which it slides are pinned. That can leave one cell's modulus a fifth too high. The moduli are Voigt's averages, an upper bound. Neighbours are counted within 1.32 times the cation's usual distance to its three nearest anions, and their means are over the cations. The mean bond length averages each kind of bond's median. The formation energy is from the elements' crystals and molecules, whose runs had their own cutoff and k-meshes, with no correction. The electrons' responses are plain r²SCAN's. The spectrum is of independent electrons on a finer mesh, with the empty bands raised by HSE06's shift. Tauc's line is fitted where α is 30,000 to 200,000 per cm, and no gap is given where it ends well below the cells' lowest transitions. The index is at 633 nm, from ε∞ in a finite field, with that spectrum's dispersion.", "check_against_measurements": {"summary": "Against measurements on dense films and bulk glasses of oxides and oxynitrides, this method's mean error, and its root-mean-square error in a change, were: density 1% low and 5% (45 cases); Young's modulus 18% low and 21% (29 cases); index 1% high and 3% (34 cases); dielectric constant κ 3% low and 37% (76 cases); Tauc gap 13% low and 23% (31 cases, and 1 with no value). Over amorphous materials of all sorts, they were 1% high and 2% for 50 bond lengths, and 1% high and 13% for 53 coordination numbers. No formation energy or thermal conductivity was compared.", "properties": {"density": {"bar": "met", "least_change_taken_as_resolved": "12%"}, "Young's modulus": {"bar": "missed, with an error in a change of 21% (23% among films), against a bar of 11% and 64% for predicting no change", "least_change_taken_as_resolved": "26%"}, "refractive index": {"bar": "missed, with an error in a change of 4.1% among films, against a bar of 3.5% and 19% for predicting no change", "least_change_taken_as_resolved": "7%"}, "dielectric constant κ": {"bar": "missed, with an error in a change of 37% (45% among films), against a bar of 15% and 90% for predicting no change", "least_change_taken_as_resolved": "57%"}, "Tauc gap": {"bar": "missed, with an error in a change of 23%, against a bar of 9% and 39% for predicting no change", "least_change_taken_as_resolved": "26%"}, "mean bond length": {"bar": "missed, with an error in a change of 2.7% among films, against a bar of 2% and 22% for predicting no change", "least_change_taken_as_resolved": "4%"}, "mean coordination number": {"bar": "missed, with an error in a change of 13% (15% among films), against a bar of 10% and 69% for predicting no change", "least_change_taken_as_resolved": "17%"}}}, "known_limit": "In the comparison with measurements, five of nine films with much La or Zr had a calculated κ of 1.6 to 1.8 times the measured one, though two of LaLuO₃ had a third too little. So a rise in κ that comes from adding either may not be real.", "atoms_in_the_cell": {"Al": 10, "La": 24, "N": 22, "O": 36, "Si": 9}, "density_g_per_cm3": 5.126, "youngs_modulus_gpa": 99.619, "mean_coordination": 5.535, "mean_bond_length_angstrom": 2.289, "formation_energy_ev_per_atom": -2.695, "static_dielectric_constant": 19.475, "refractive_index": 2.1, "tauc_gap_ev": 3.572, "bulk_modulus_gpa": 85.5, "shear_modulus_gpa": 38.145, "electronic_dielectric_constant": 4.222, "hse06_gap_between_levels_at_gamma_ev": 3.565, "failures": [], "structure_from_the_learned_potential": {"cubic_cell_side_angstrom": 11.561, "positions_angstrom": {"Al": [[4.631, 4.047, 3.854], [9.581, 5.961, 0.299], [4.526, 1.709, 5.537], [11.228, 3.902, 1.585], [3.162, 3.818, 10.446], [0.053, 7.704, 4.95], [10.645, 3.369, 7.327], [5.672, 8.476, 0.197], [5.739, 9.815, 5.638], [0.365, 6.792, 1.959]], "La": [[0.526, 1.395, 10.51], [9.641, 10.973, 8.821], [5.566, 10.336, 2.72], [8.927, 2.856, 10.091], [7.644, 0.807, 6.165], [3.226, 6.328, 1.218], [5.538, 9.166, 8.657], [7.496, 4.307, 6.092], [9.193, 10.796, 3.419], [11.345, 9.303, 0.076], [3.23, 10.293, 11.366], [1.807, 9.518, 8.026], [4.026, 7.065, 5.724], [0.322, 5.594, 10.158], [2.733, 3.61, 7.433], [1.383, 4.853, 4.266], [3.114, 1.64, 2.083], [5.103, 1.172, 8.628], [0.2, 1.165, 5.818], [8.463, 8.044, 6.178], [5.668, 5.613, 9.812], [7.516, 0.09, 11.512], [6.707, 5.987, 2.787], [2.024, 9.829, 3.781]], "N": [[4.14, 7.916, 10.959], [1.154, 5.073, 1.776], [5.599, 10.298, 0.173], [10.273, 4.225, 0.018], [8.395, 6.024, 4.551], [10.329, 1.301, 3.692], [11.088, 6.569, 3.643], [10.926, 8.282, 6.588], [1.026, 10.57, 6.082], [10.152, 4.663, 8.501], [9.555, 2.84, 5.938], [7.764, 2.491, 4.155], [7.335, 0.45, 2.242], [11.002, 7.089, 0.424], [5.431, 0.837, 4.201], [10.244, 4.013, 3.283], [2.992, 5.619, 10.278], [5.591, 3.052, 2.474], [9.086, 9.506, 10.944], [9.733, 10.944, 6.102], [8.959, 6.593, 10.14], [3.749, 7.56, 8.203]], "O": [[5.732, 7.875, 1.86], [1.81, 7.608, 4.865], [9.77, 0.838, 10.784], [6.782, 7.875, 10.503], [8.875, 5.978, 1.941], [7.234, 9.932, 4.656], [6.481, 2.442, 11.395], [5.958, 5.01, 0.516], [3.399, 1.413, 6.895], [1.626, 3.32, 9.759], [0.651, 3.495, 6.437], [5.846, 2.38, 6.631], [11.224, 11.129, 1.838], [10.809, 1.841, 8.316], [5.7, 5.045, 4.826], [7.585, 0.807, 8.782], [4.285, 9.431, 4.704], [11.073, 9.353, 4.227], [3.733, 10.65, 9.071], [3.946, 3.403, 0.43], [1.577, 7.934, 9.927], [8.17, 8.888, 8.546], [6.013, 8.274, 6.482], [1.351, 0.817, 3.515], [1.627, 8.106, 1.885], [2.791, 5.278, 6.057], [2.561, 0.939, 11.521], [0.415, 10.65, 9.642], [0.353, 2.196, 1.521], [3.704, 5.395, 3.232], [5.795, 10.957, 6.97], [4.426, 3.452, 9.247], [3.362, 10.886, 2.132], [7.512, 4.45, 9.072], [3.528, 2.92, 4.615], [7.993, 6.276, 7.53]], "Si": [[9.463, 2.731, 4.196], [11.039, 9.858, 5.904], [3.099, 7.254, 9.77], [9.647, 5.658, 3.472], [8.767, 5.571, 8.773], [8.378, 8.246, 10.075], [6.592, 1.7, 3.211], [11.558, 0.984, 2.577], [5.594, 3.411, 0.783]]}}, "structure_relaxed_by_dft": {"cubic_cell_side_angstrom": 11.537, "positions_angstrom": {"Al": [[4.617, 4.015, 3.869], [9.59, 5.964, 0.3], [4.512, 1.672, 5.541], [11.229, 3.897, 1.581], [3.105, 3.84, 10.406], [0.043, 7.671, 4.944], [10.589, 3.348, 7.275], [5.702, 8.432, 0.199], [5.718, 9.797, 5.633], [0.414, 6.781, 1.96]], "La": [[0.519, 1.404, 10.533], [9.646, 10.988, 8.772], [5.561, 10.291, 2.715], [8.928, 2.848, 10.042], [7.617, 0.795, 6.07], [3.255, 6.271, 1.207], [5.557, 9.134, 8.667], [7.495, 4.311, 6.092], [9.174, 10.704, 3.371], [11.346, 9.286, 0.049], [3.249, 10.256, 11.363], [1.889, 9.604, 8.008], [4.0, 7.046, 5.736], [0.296, 5.607, 10.082], [2.685, 3.497, 7.401], [1.392, 4.86, 4.285], [3.092, 1.649, 2.089], [5.165, 1.201, 8.658], [0.162, 1.154, 5.766], [8.422, 8.041, 6.18], [5.589, 5.617, 9.754], [7.524, 0.091, 11.504], [6.683, 5.945, 2.792], [2.014, 9.795, 3.756]], "N": [[4.191, 7.865, 10.905], [1.179, 5.055, 1.775], [5.616, 10.257, 0.175], [10.288, 4.229, 0.002], [8.404, 6.024, 4.555], [10.26, 1.271, 3.639], [11.081, 6.554, 3.622], [10.87, 8.24, 6.564], [1.002, 10.545, 6.079], [10.056, 4.637, 8.424], [9.5, 2.796, 5.896], [7.724, 2.559, 4.089], [7.327, 0.432, 2.26], [11.019, 7.08, 0.439], [5.462, 0.826, 4.231], [10.235, 3.998, 3.266], [2.907, 5.641, 10.244], [5.522, 3.01, 2.446], [9.076, 9.515, 10.948], [9.682, 10.883, 6.071], [9.059, 6.629, 10.1], [3.695, 7.596, 8.176]], "O": [[5.744, 7.847, 1.868], [1.802, 7.561, 4.872], [9.768, 0.841, 10.792], [6.82, 7.826, 10.495], [8.863, 5.967, 1.933], [7.21, 9.877, 4.628], [6.391, 2.405, 11.351], [5.883, 5.006, 0.518], [3.382, 1.342, 6.881], [1.576, 3.326, 9.724], [0.606, 3.491, 6.37], [5.816, 2.388, 6.63], [11.271, 11.079, 1.818], [10.765, 1.832, 8.279], [5.701, 5.006, 4.834], [7.582, 0.827, 8.791], [4.253, 9.424, 4.709], [11.064, 9.323, 4.219], [3.807, 10.677, 9.086], [3.867, 3.423, 0.418], [1.598, 8.04, 9.953], [8.179, 8.895, 8.54], [5.991, 8.26, 6.474], [1.336, 0.813, 3.533], [1.681, 8.093, 1.904], [2.829, 5.209, 6.082], [2.562, 0.922, 11.504], [0.426, 10.683, 9.596], [0.372, 2.19, 1.527], [3.734, 5.39, 3.246], [5.82, 10.934, 6.966], [4.382, 3.484, 9.218], [3.374, 10.88, 2.141], [7.483, 4.485, 9.188], [3.506, 2.881, 4.607], [7.865, 6.283, 7.572]], "Si": [[9.425, 2.722, 4.147], [11.003, 9.815, 5.9], [3.073, 7.275, 9.748], [9.644, 5.643, 3.462], [8.719, 5.588, 8.78], [8.402, 8.244, 10.068], [6.564, 1.702, 3.191], [11.53, 0.968, 2.57], [5.522, 3.4, 0.764]]}}, "run_times": ["melt and quench on the learned potential PET-MAD-S 1.6 (with VASP's single points, to correct its pressure), 6 runs (99 to 101 atoms): 7,954 to 8,485 s each on 4 vCPUs (AMD EPYC).", "r²SCAN+rVV10 relaxation in VASP, 6 runs (99 to 101 atoms): 337 to 3,162 s each on 16 vCPUs (AMD EPYC, Intel Xeon).", "r²SCAN response to a field in VASP, 4 runs (99 to 101 atoms): 1,727 to 2,724 s each on 16 vCPUs (AMD EPYC).", "r²SCAN response to a field in VASP (again, by damped steps, as the Born charges had missed their sum rule) (99 atoms): 2,980 s on 16 vCPUs (Intel Xeon).", "r²SCAN+rVV10 force constants in VASP, 4 runs (99 to 101 atoms): 584 to 1,637 s each on 16 vCPUs (AMD EPYC, Intel Xeon).", "r²SCAN+rVV10 elastic constants in VASP, 6 runs (99 to 101 atoms): 845 to 2,146 s each on 16 vCPUs (AMD EPYC, Intel Xeon).", "HSE06 levels in VASP, 4 runs (99 to 101 atoms): 237 to 559 s each on 16 vCPUs (AMD EPYC, Intel Xeon).", "r²SCAN optical spectrum in VASP, 4 runs (99 to 101 atoms): 759 to 1,012 s each on 16 vCPUs (AMD EPYC, Intel Xeon)."]}